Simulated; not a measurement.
{"formula": "WMoF6", "space_group": "R-3", "property": "orbital make-up of the electronic states", "method": {"name": "r²SCAN+U (U = 3 eV on W and 2.7 eV on Mo), with Löwdin's projections of the states", "program": "our DFT code", "known_error": "In our tests on eleven compounds of Cr to Ni, VASP's U, which acts on other orbitals than our DFT code's, gave the d states 1 to 9 points more of the valence edge, in one made the lowest empty state another band's, and moved the d states' centre up by up to 0.4 eV and the anion's p down by up to 0.6 in the five where those were compared, while another choice of orbitals often changes a share by 10 to 60% of itself."}, "notes": ["Our DFT code projects the states on free atoms' orbitals, made orthogonal by Löwdin's method, and our own script averages over energy, so counts and shares are approximate.", "A shell's centre is the mean energy of the middle 80% of its filled states, over all its element's atoms, and its marks are the means around their 10% and 90% points. Its count includes its share of the bonds, so a formally empty shell has one too.", "What a shell has below the lowest energy that is counted, as in the 2s bands of N, O and F, is left out, so its count can be short.", "Energies are from the valence-band top, and states are counted down to −12 eV. A shell may have gaps between its marks, so its centre is a mean and needn't be a level. Weight in a distant band can pull a mark far out, and the centre too.", "The U lowers the filled states of the shell that it acts on and raises the empty ones, so these figures depend on its size.", "The shares of the highest filled and the lowest empty state are means over any states that are degenerate with them. Those within 0.3 eV can differ, since a flatter band nearby can outweigh that state.", "The rest of the states lies in shells that aren't named, such as most elements' outer s, or in no orbital, as between the atoms. Most metals' empty p shells aren't projected on, so their neighbours' counts and shares take in part of that weight.", "These states are calculated without spin–orbit coupling, which would split W 5d.", "The remaining notes are on the crystal's structure and ground state.", "The gap in r²SCAN+U may be too narrow, but a U on Mo or W can also open a gap in a crystal that is really a metal.", "The magnetic orders were compared without spin–orbit coupling, which is strong on W, and can change which is lowest.", "r²SCAN+U can choose the wrong magnetic order, or give one to a crystal that really has none."], "values": {"filled_shells": {"W 5d": {"electrons_per_atom": 3.8, "centre_eV": -2.4, "lower_mark_eV": -6.9, "upper_mark_eV": -0.1}, "Mo 4d": {"electrons_per_atom": 3.8, "centre_eV": -3.12, "lower_mark_eV": -7.0, "upper_mark_eV": -0.9}, "F 2p": {"electrons_per_atom": 5.6, "centre_eV": -5.4, "lower_mark_eV": -7.0, "upper_mark_eV": -3.9}}, "shares_within_0.3_eV_of_the_valence_band_top_percent": {"W 5d": 74, "F 2p": 23, "Mo 4d": 1, "the rest": 2}, "shares_within_0.3_eV_of_the_conduction_band_bottom_percent": {"Mo 4d": 65, "W 5d": 20, "F 2p": 6, "the rest": 9}, "shares_of_the_highest_filled_state_percent": {"W 5d": 72, "F 2p": 26, "the rest": 2}, "shares_of_the_lowest_empty_state_percent": {"Mo 4d": 57, "W 5d": 28, "F 2p": 5, "the rest": 10}}, "structure": {"cell": {"a": 5.159, "c": 14.804}, "sites": [["W", "3a", 0, 0, 0], ["Mo", "3b", 0, 0, 0.5], ["F", "18f", -0.0006, 0.3571, 0.2493]], "relaxed_in": "r²SCAN+U (U = 3 eV on W and 2.7 eV on Mo)", "starting_structure": "a calculated one from the Alexandria database"}, "ground_state": {"method": "r²SCAN+U", "program": "our DFT code", "energy_above_hull_meV_per_atom": 0, "magnetic_order": "ferrimagnetic"}, "run_times": {"this_property": ["Our DFT code, r²SCAN+U single point with density of states (8 atoms, 6×6×6 k-mesh, 13×13×13 k-mesh for the density of states, spin-polarised): 23 s on 16 vCPUs (AMD EPYC)."]}}